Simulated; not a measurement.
{"material": "amorphous Al₀.₈Sc₀.₂O₁.₅ on InP", "family": "amorphous insulators on silicon, germanium and other cubic channels", "design": {"channel": "InP", "host": "Al", "guest": "Sc", "share": 0.2, "nitrogen": 0}, "what": "one cell of amorphous Al₀.₈Sc₀.₂O₁.₅", "formula": "Al40Sc10O75", "method": "Quenched from the melt with the learned potential PET-MAD, which also gave the vibrations, and relaxed with its cell in r²SCAN (our DFT code). The gap with vibrations is from one snapshot, so its difference from the gap at rest is noisy. A gap is at Γ. It passes over one filled level for every 20 anions, and up to as many empty ones that are spread over fewer than ten atoms. Our DFT code is version 0.2.0, and VASP is version 6.6.1, in our patched build r10. PET-MAD gives forces in two ways, as the gradient of its energy and by a quicker direct prediction, which needn't agree with it. This cell was quenched with the gradient, and the glasses in the method's own check against measurements with the direct forces. The optical permittivity is from r²SCAN in VASP.", "check_against_measurements": {"summary": "This method failed its check, against internal photoemission from one group on 12 channels and photoemission from seven groups on silicon. Between channels, a change in the insulator's conduction edge over the channel's valence edge was 0.68 eV off (root mean square), where 0.5 was allowed and predicting no change gives 0.70. A change of insulator was 0.69 eV off for electrons, against 0.64, and 0.87 for holes, against 0.92. Without silica, both were about twice as far off as predicting no change. Against internal photoemission, the conduction edges of insulators other than silica lay 0.5 eV too low on silicon, on average, and 0.5 eV too high on germanium. Barriers for holes were 0.7 eV too high on average, and Al₂O₃'s and HfO₂'s on silicon 0.9 to 2.3 eV too high. Nine of the alloy channels weren't compared, SiGe among them. The channel's gap, which the barrier for electrons subtracts, is unchecked, as are the density, the permittivity and the bonds.", "properties": {}}, "caveats": ["By our own rule, a cell is partly crystallised if its cations' strongest Bragg peak is over half a perfect crystal's. Glassy ones have 0.15 to 0.4 of it, and some lie between.", "The hybrid's gaps of these glasses can miss those of real films by about 2 eV either way. Silica's is 9.9 eV against a measured 8.9 (Afanas'ev and Stesmans, 2000)."], "quench_ps": 13.8, "partly_crystallised": false, "density_g_cm3": 3.132, "optical_permittivity_zz": 2.992, "gap_ev": {"r2scan": 4.621, "hse06": 5.767, "dielectric_dependent_pbe0": 7.362, "dielectric_dependent_pbe0_with_vibrations": 7.096}, "cations": {"Al": {"anions_around": 4.4, "median_bond_angstrom": 1.79}, "Sc": {"anions_around": 5.8, "median_bond_angstrom": 2.137}}, "largest_force_left_ev_angstrom": 0.035, "structure_from_learned_potential": {"lattice_angstrom": [[11.312, 0.0, 0.0], [0.0, 11.312, 0.0], [0.0, 0.0, 11.312]], "sites_fractional": [["O", 0.8242, 0.7059, 0.3281], ["O", 0.2794, 0.9739, 0.2269], ["Sc", 0.1043, 0.7008, 0.067], ["O", 0.8828, 0.34, 0.2525], ["Al", 0.5766, 0.9124, 0.2971], ["O", 0.0039, 0.2496, 0.4056], ["O", 0.9547, 0.1075, 0.8139], ["Al", 0.0908, 0.1713, 0.5073], ["Al", 0.9101, 0.1389, 0.6674], ["O", 0.4455, 0.6642, 0.9726], ["O", 0.2185, 0.1425, 0.9087], ["O", 0.14, 0.3199, 0.2119], ["Al", 0.8902, 0.3273, 0.9652], ["Al", 0.1226, 0.7418, 0.4812], ["O", 0.5302, 0.4539, 0.4563], ["Al", 0.6874, 0.5026, 0.4855], ["O", 0.4325, 0.1088, 0.3943], ["Sc", 0.1636, 0.5164, 0.279], ["O", 0.609, 0.9271, 0.984], ["Al", 0.6182, 0.1421, 0.7296], ["O", 0.7529, 0.5174, 0.1141], ["O", 0.2433, 0.8053, 0.417], ["O", 0.5722, 0.3284, 0.2132], ["Al", 0.3434, 0.7428, 0.889], ["O", 0.5409, 0.0363, 0.2052], ["O", 0.6604, 0.9951, 0.399], ["Al", 0.5669, 0.742, 0.6054], ["O", 0.8092, 0.8859, 0.5407], ["O", 0.7035, 0.4621, 0.6422], ["O", 0.3578, 0.2045, 0.1858], ["O", 0.6576, 0.4725, 0.899], ["Al", 0.6869, 0.9919, 0.5544], ["Al", 0.7216, 0.867, 0.0705], ["O", 0.5322, 0.2187, 0.9938], ["O", 0.8549, 0.4666, 0.481], ["O", 0.3578, 0.5979, 0.4873], ["Al", 0.9655, 0.7517, 0.2863], ["Al", 0.663, 0.2923, 0.9127], ["O", 0.881, 0.6819, 0.5964], ["O", 0.9988, 0.821, 0.4238], ["Al", 0.7782, 0.5633, 0.9661], ["O", 0.4451, 0.8424, 0.8292], ["Al", 0.9625, 0.5521, 0.555], ["Sc", 0.6006, 0.1547, 0.3415], ["O", 0.7358, 0.8421, 0.8083], ["O", 0.6709, 0.8295, 0.2102], ["Al", 0.0025, 0.2414, 0.2444], ["O", 0.9242, 0.4776, 0.9702], ["Al", 0.3611, 0.7115, 0.3764], ["O", 0.5831, 0.1247, 0.5778], ["Al", 0.369, 0.4365, 0.4939], ["O", 0.3663, 0.4021, 0.0528], ["Al", 0.8399, 0.7461, 0.7444], ["Al", 0.7479, 0.3802, 0.1879], ["O", 0.3031, 0.3898, 0.3593], ["O", 0.7197, 0.7129, 0.0218], ["O", 0.8685, 0.2682, 0.593], ["O", 0.3868, 0.0191, 0.0121], ["O", 0.7003, 0.4892, 0.3221], ["O", 0.055, 0.6771, 0.8985], ["O", 0.4729, 0.0706, 0.7922], ["Al", 0.4598, 0.2924, 0.1048], ["Al", 0.4405, 0.3452, 0.712], ["O", 0.5775, 0.2925, 0.7669], ["O", 0.083, 0.9934, 0.9961], ["O", 0.2613, 0.6789, 0.773], ["Al", 0.392, 0.0516, 0.1631], ["Sc", 0.8107, 0.9919, 0.854], ["O", 0.4124, 0.7586, 0.6203], ["O", 0.679, 0.1205, 0.8759], ["O", 0.0425, 0.6294, 0.2318], ["Sc", 0.1233, 0.8106, 0.7895], ["Sc", 0.1839, 0.3733, 0.0139], ["O", 0.9995, 0.0515, 0.567], ["Al", 0.2413, 0.9748, 0.9628], ["Al", 0.7991, 0.7455, 0.4751], ["Al", 0.5494, 0.455, 0.3046], ["O", 0.2078, 0.1431, 0.4071], ["O", 0.4607, 0.8311, 0.3579], ["O", 0.8427, 0.9566, 0.0328], ["O", 0.5773, 0.8982, 0.6202], ["Sc", 0.3005, 0.9744, 0.391], ["O", 0.8452, 0.6182, 0.8296], ["O", 0.9466, 0.8662, 0.7448], ["Al", 0.8618, 0.3142, 0.4275], ["Al", 0.978, 0.9777, 0.1124], ["O", 0.3462, 0.039, 0.6172], ["Al", 0.3402, 0.6105, 0.6522], ["Al", 0.1887, 0.3583, 0.7157], ["O", 0.6597, 0.6697, 0.4979], ["O", 0.1094, 0.813, 0.6153], ["O", 0.5169, 0.5777, 0.2174], ["Sc", 0.3789, 0.5728, 0.1045], ["O", 0.0011, 0.8329, 0.1604], ["O", 0.3173, 0.2725, 0.7682], ["O", 0.0869, 0.5904, 0.4698], ["O", 0.1165, 0.243, 0.6416], ["O", 0.2431, 0.9557, 0.8015], ["O", 0.295, 0.6337, 0.2561], ["O", 0.2337, 0.8101, 0.9819], ["O", 0.2625, 0.4633, 0.6244], ["Al", 0.0649, 0.131, 0.9197], ["Al", 0.2581, 0.2516, 0.3005], ["Al", 0.8359, 0.387, 0.6871], ["O", 0.9698, 0.4783, 0.6937], ["Al", 0.9706, 0.895, 0.579], ["O", 0.7657, 0.068, 0.6775], ["O", 0.6154, 0.6709, 0.736], ["O", 0.7225, 0.2567, 0.3959], ["O", 0.8158, 0.3156, 0.8257], ["O", 0.7599, 0.2964, 0.0465], ["O", 0.024, 0.2577, 0.9991], ["O", 0.4133, 0.2963, 0.5647], ["Al", 0.4338, 0.1459, 0.5413], ["Al", 0.4295, 0.9135, 0.6907], ["O", 0.9852, 0.0983, 0.2012], ["O", 0.1878, 0.5375, 0.0808], ["Al", 0.6117, 0.5174, 0.7565], ["Al", 0.5323, 0.0614, 0.9452], ["Al", 0.3074, 0.1096, 0.7763], ["Al", 0.0009, 0.5368, 0.8452], ["Sc", 0.6908, 0.6456, 0.212], ["Sc", 0.5929, 0.768, 0.8911], ["O", 0.132, 0.4276, 0.848], ["O", 0.46, 0.5013, 0.7144]]}, "structure_after_r2scan": {"lattice_angstrom": [[11.521, -0.114, 0.019], [-0.114, 11.052, -0.148], [0.019, -0.148, 11.366]], "sites_fractional": [["O", 0.8284, 0.705, 0.3251], ["O", 0.2838, 0.955, 0.2278], ["Sc", 0.1059, 0.6993, 0.0664], ["O", 0.8831, 0.3262, 0.2588], ["Al", 0.5772, 0.9181, 0.3019], ["O", 0.0065, 0.2385, 0.4044], ["O", 0.958, 0.1124, 0.8122], ["Al", 0.0926, 0.1633, 0.506], ["Al", 0.9134, 0.135, 0.6664], ["O", 0.4387, 0.6651, 0.9685], ["O", 0.216, 0.1521, 0.9192], ["O", 0.1382, 0.3177, 0.2144], ["Al", 0.8898, 0.3275, 0.9577], ["Al", 0.1224, 0.7399, 0.4808], ["O", 0.5321, 0.4417, 0.4451], ["Al", 0.6908, 0.4385, 0.4717], ["O", 0.4321, 0.1121, 0.4007], ["Sc", 0.1693, 0.5134, 0.2822], ["O", 0.5988, 0.9289, 0.9914], ["Al", 0.6187, 0.1472, 0.7343], ["O", 0.7887, 0.5414, 0.117], ["O", 0.2501, 0.7989, 0.4301], ["O", 0.5429, 0.3129, 0.2256], ["Al", 0.3397, 0.7474, 0.8888], ["O", 0.5352, 0.0396, 0.211], ["O", 0.66, 0.0111, 0.3995], ["Al", 0.571, 0.7425, 0.6001], ["O", 0.807, 0.8897, 0.5314], ["O", 0.705, 0.448, 0.6355], ["O", 0.3424, 0.1924, 0.1842], ["O", 0.6629, 0.4812, 0.8992], ["Al", 0.6884, 0.9973, 0.5531], ["Al", 0.7147, 0.8747, 0.0704], ["O", 0.5316, 0.2236, 0.9984], ["O", 0.8571, 0.4608, 0.4732], ["O", 0.3683, 0.5934, 0.4904], ["Al", 0.9678, 0.7511, 0.285], ["Al", 0.6588, 0.301, 0.9186], ["O", 0.8719, 0.6843, 0.5886], ["O", 0.0075, 0.8232, 0.4206], ["Al", 0.7851, 0.5737, 0.9638], ["O", 0.445, 0.8452, 0.8299], ["Al", 0.9572, 0.554, 0.5502], ["Sc", 0.5902, 0.1697, 0.3449], ["O", 0.7289, 0.8487, 0.8151], ["O", 0.6729, 0.8384, 0.2129], ["Al", 0.0056, 0.2345, 0.2443], ["O", 0.9267, 0.48, 0.9615], ["Al", 0.3676, 0.709, 0.3849], ["O", 0.5837, 0.1295, 0.5845], ["Al", 0.3743, 0.431, 0.4938], ["O", 0.3591, 0.3964, 0.0547], ["Al", 0.8216, 0.7461, 0.739], ["Al", 0.7781, 0.4019, 0.1839], ["O", 0.296, 0.3835, 0.3668], ["O", 0.7104, 0.7174, 0.0202], ["O", 0.8793, 0.265, 0.5917], ["O", 0.3835, 0.021, 0.0115], ["O", 0.7008, 0.479, 0.3061], ["O", 0.0587, 0.6797, 0.8967], ["O", 0.4713, 0.0738, 0.7952], ["Al", 0.4452, 0.2839, 0.1086], ["Al", 0.4386, 0.3519, 0.7196], ["O", 0.5736, 0.3004, 0.7746], ["O", 0.0774, 0.9889, 0.989], ["O", 0.2605, 0.6847, 0.7694], ["Al", 0.39, 0.0406, 0.1644], ["Sc", 0.8113, 0.9972, 0.8513], ["O", 0.4209, 0.7588, 0.6237], ["O", 0.6755, 0.1236, 0.8785], ["O", 0.0557, 0.6327, 0.2369], ["Sc", 0.1176, 0.8139, 0.7886], ["Sc", 0.1824, 0.3701, 0.0084], ["O", 0.9998, 0.0458, 0.5673], ["Al", 0.237, 0.9785, 0.9672], ["Al", 0.7872, 0.7423, 0.469], ["Al", 0.5489, 0.455, 0.2942], ["O", 0.2055, 0.1326, 0.4042], ["O", 0.461, 0.8361, 0.3616], ["O", 0.8369, 0.9619, 0.0299], ["O", 0.5824, 0.9029, 0.6234], ["Sc", 0.3035, 0.9691, 0.392], ["O", 0.8486, 0.6258, 0.8292], ["O", 0.9335, 0.8681, 0.7407], ["Al", 0.8701, 0.3042, 0.4299], ["Al", 0.9726, 0.9708, 0.1041], ["O", 0.35, 0.0347, 0.6209], ["Al", 0.3452, 0.6132, 0.6539], ["Al", 0.1926, 0.3587, 0.7148], ["O", 0.6463, 0.686, 0.4789], ["O", 0.098, 0.8048, 0.6179], ["O", 0.5249, 0.5755, 0.2036], ["Sc", 0.3785, 0.5733, 0.1029], ["O", 0.9916, 0.8245, 0.1518], ["O", 0.3168, 0.2756, 0.7739], ["O", 0.0852, 0.5849, 0.4703], ["O", 0.1238, 0.2411, 0.637], ["O", 0.2376, 0.9611, 0.8068], ["O", 0.3064, 0.6258, 0.2628], ["O", 0.2344, 0.8128, 0.9863], ["O", 0.2715, 0.4632, 0.6293], ["Al", 0.0645, 0.1316, 0.9195], ["Al", 0.2519, 0.2452, 0.3009], ["Al", 0.8371, 0.384, 0.6861], ["O", 0.9654, 0.483, 0.6893], ["Al", 0.9632, 0.8862, 0.5766], ["O", 0.7662, 0.0734, 0.6786], ["O", 0.636, 0.6722, 0.7245], ["O", 0.7157, 0.2797, 0.4233], ["O", 0.8123, 0.3141, 0.8226], ["O", 0.7616, 0.3118, 0.047], ["O", 0.0178, 0.2585, 0.0015], ["O", 0.4174, 0.2975, 0.5732], ["Al", 0.4371, 0.1443, 0.5491], ["Al", 0.4383, 0.9155, 0.6918], ["O", 0.9882, 0.0888, 0.1997], ["O", 0.1906, 0.5381, 0.08], ["Al", 0.6202, 0.5144, 0.7511], ["Al", 0.5294, 0.0636, 0.9464], ["Al", 0.3083, 0.1107, 0.7831], ["Al", 0.0011, 0.5399, 0.8392], ["Sc", 0.6926, 0.6535, 0.2115], ["Sc", 0.5869, 0.7676, 0.8912], ["O", 0.1289, 0.4269, 0.8443], ["O", 0.4673, 0.5098, 0.72]]}, "run_times": ["r²SCAN and HSE06 on the channel's crystal in our DFT code (8 atoms): 28 s on 16 vCPUs (AMD EPYC).", "melt and quench of the insulator on the channel with PET-MAD, 10 runs (265 atoms): 677 to 1,438 s each on 16 vCPUs (AMD EPYC, Intel Xeon).", "r²SCAN relaxation of the stack in our DFT code, 10 runs (265 atoms): 158 to 316 s each on 16 vCPUs (AMD EPYC).", "melt, quench and vibrations of the glass with PET-MAD, on its energy's gradient, 6 runs (125 atoms): 2,497 to 2,616 s each on 4 vCPUs (Intel Xeon).", "r²SCAN relaxation of the glass in our DFT code, 6 runs (125 atoms): 159 to 371 s each on 16 vCPUs (Intel Xeon).", "levels of the glass in our DFT code, once with HSE06 and twice with dielectric-dependent PBE0, 6 runs (125 atoms): 276 to 1,041 s each on 16 vCPUs (Intel Xeon)."]}